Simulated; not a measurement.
{"formula": "La3Pd4", "space_group": "R-3", "property": "relaxed structure and formation energy", "method": {"name": "r²SCAN", "program": "dft", "known_error": "On alloys and other crystals with few anions or none in our tests, it missed measured formation enthalpies by 0.05 eV per atom and volumes by 1.5% on average. Its competing phases and elements may have used one too. Put on one zero, their energies agreed within 0.13 meV per atom in nine of ten, but about one magnetic run in fifty ended in another state."}, "notes": ["A learned potential took the relaxation's first steps, and DFT finished it. No distortion of lower symmetry was looked for, except any that an order of spins or orbitals brings, so the crystal may be unstable against one.", "The hull is built from a list of measured and predicted phases of these elements, in the same method. Most of those were relaxed by a learned potential and then loosely by DFT, which in a few left the potential's cell as it was.", "In our tests the cohesive energies of 22 transition metals missed by 0.4 eV per atom on average, and a compound carries its elements' errors in proportion.", "The states at the Fermi level are averaged over about 0.1 eV.", "A label such as Pd1 counts that element's sites, in the structure's order.", "Our list of phases has no other structure of this formula, so none was compared."], "structure": {"cell": {"a": 14.001, "c": 5.817}, "sites": [["La", "18f", 0.042, 0.209, 0.2394], ["Pd", "3a", 0, 0, 0], ["Pd", "3b", 0, 0, 0.5], ["Pd", "18f", 0.0523, 0.4441, 0.3863]], "relaxed_in": "r²SCAN", "before_relaxation": {"source": "a calculated one from the Materials Project", "space_group": "R-3", "cell": {"a": 14.009, "c": 5.809}, "sites": [["La", "18f", 0.0429, 0.2092, 0.2397], ["Pd", "3a", 0, 0, 0], ["Pd", "3b", 0, 0, 0.5], ["Pd", "18f", 0.0519, 0.4441, 0.387]]}}, "values": {"formation_energy_eV_per_atom": -0.856, "energy_above_hull_meV_per_atom": 8, "cohesive_energy_eV_per_atom": 4.88, "band_gap_eV": 0.0, "states_at_fermi_level_per_eV_per_atom": 0.6, "unenhanced_sommerfeld_coefficient_mJ_per_K2_per_mol_of_atoms": 1.42, "density_g_per_cm3": 8.5, "volume_Å3_per_atom": 23.51, "magnetic_order": "none", "dimensions_of_bonding": 3, "is_polar": false, "nearest_neighbours_Å": {"Pd–Pd": 2.91, "La–Pd": 2.93}, "neighbours": {"La": "9 Pd at 2.93 to 3.40 Å and 3 La (1 at 3.65 and 2 at 3.87 Å)", "Pd1": "2 Pd at 2.91 Å and 6 La at 3.02 Å", "Pd2": "2 Pd at 2.91 Å and 6 La at 3.08 Å", "Pd3": "7 La at 2.93 to 3.40 Å and 3 Pd (1 at 2.94 and 2 at 3.03 Å)"}, "lowest_mixture_of_other_formulas": [{"formula": "La3Pd5", "space_group": "Fdd2", "share_of_atoms": 0.571, "formation_energy_eV_per_atom": -0.879, "structure_is_by_analogy": true}, {"formula": "LaPd", "space_group": "Cmcm", "share_of_atoms": 0.429, "formation_energy_eV_per_atom": -0.844, "structure_is_from": "the Materials Project"}], "energy_above_that_mixture_meV_per_atom": 8}, "notes_on_the_results": {"notes": ["The formation energy is relative to double hcp La and fcc Pd (ferromagnetic in r²SCAN, unlike the real metal; the moments lower it by about 10 meV per atom).", "The relaxed crystal is itself among the listed phases, one from the Materials Project, and the Materials Project or the COD lists a sample in its space group.", "No lower state came from starting with parallel or opposed spins."]}, "run_times": {"relaxation_and_ground_state": ["r²SCAN single point, 3 runs (14 atoms): from 12 s (112 k-points, light settings) to 20 s (32 k-points, spin-polarised) on 4 vCPUs (AMD EPYC), summing to 47 s.", "r²SCAN single point, 9 runs: from 6 s to 32 s (both of those: 14 atoms, 112 k-points, spin-polarised, light settings) on 16 vCPUs (AMD EPYC), summing to 2.4 min.", "r²SCAN relaxation (14 atoms, 135 k-points, 5 steps): 16 s on 16 vCPUs (AMD EPYC).", "r²SCAN single point with band energies (14 atoms, 175 k-points, bands at 154 k-points): 20 s on 16 vCPUs (AMD EPYC).", "Together these used 52 vCPU-minutes."]}}